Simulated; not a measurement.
{"formula": "Ba2PtAuIn4", "space_group": "Amm2", "property": "relaxed structure and formation energy", "method": {"name": "r²SCAN", "program": "dft", "known_error": "On alloys and other crystals with few anions or none in our tests, it missed measured formation enthalpies by 0.05 eV per atom and volumes by 1.5% on average. Its competing phases and elements may have used any of our builds. Put on one zero, their energies agreed within 0.13 meV per atom in nine of ten, but about one magnetic run in fifty ended in another state."}, "notes": ["A learned potential took the relaxation's first steps, and DFT finished it. No distortion of lower symmetry was looked for, except any that an order of spins or orbitals brings, so the crystal may be unstable against one.", "The values with spin–orbit coupling rest on a further run, with no atom moved. All the others leave it out.", "The hull is built from a list of measured and predicted phases of these elements, in the same method. Most of those were relaxed by a learned potential and then loosely by DFT, which in a few left the potential's cell as it was.", "In our tests the cohesive energies of 22 transition metals missed by 0.4 eV per atom on average, and a compound carries its elements' errors in proportion.", "The states at the Fermi level are averaged over about 0.1 eV.", "A label such as Ba1 counts that element's sites, in the structure's order.", "The formation energy is relative to bcc Ba, fcc Pt, fcc Au and tetragonal In.", "Our list of phases has no other structure of this formula, so none was compared."], "values": {"formation_energy_eV_per_atom": -0.702, "energy_above_hull_meV_per_atom": 18, "cohesive_energy_eV_per_atom": 3.55, "band_gap_eV": 0.0, "states_at_fermi_level_per_eV_per_atom": 0.52, "unenhanced_sommerfeld_coefficient_mJ_per_K2_per_mol_of_atoms": 1.22, "density_g_per_cm3": 8.35, "volume_Å3_per_atom": 27.99, "magnetic_order": "none", "formation_energy_with_spin_orbit_eV_per_atom": -0.701, "band_gap_with_spin_orbit_eV": 0.0, "states_at_fermi_level_with_spin_orbit_per_eV_per_atom": 0.52, "dimensions_of_bonding": 3, "is_polar": true, "nearest_neighbours_Å": {"Pt–In": 2.78, "Au–In": 2.82, "Ba–Pt": 3.35, "Ba–Au": 3.41}, "neighbours": {"Ba1": "3 Pt (1 at 3.35 and 2 at 3.59 Å), 10 In (4 at 3.61, 4 at 3.79 and 2 at 3.82 Å) and 2 Ba at 4.19 Å", "Ba2": "3 Au (1 at 3.41 and 2 at 3.55 Å), 10 In (4 at 3.67, 4 at 3.82 and 2 at 3.86 Å) and 2 Ba at 4.19 Å", "Pt": "6 In (2 at 2.78 and 4 at 2.82 Å) and 3 Ba (1 at 3.35 and 2 at 3.59 Å)", "Au": "6 In (2 at 2.82 and 4 at 2.89 Å) and 3 Ba (1 at 3.41 and 2 at 3.55 Å)", "In1": "2 Pt at 2.82 Å, 1 Au at 2.82 Å, 3 In (1 at 3.02 and 2 at 3.22 Å) and 5 Ba (2 at 3.67, 2 at 3.79 and 1 at 3.82 Å)", "In2": "1 Pt at 2.78 Å, 2 Au at 2.89 Å, 3 In (1 at 3.19 and 2 at 3.22 Å) and 5 Ba (2 at 3.61, 2 at 3.82 and 1 at 3.86 Å)"}, "lowest_mixture_of_other_formulas": [{"formula": "BaPtIn2", "space_group": "Cmcm", "share_of_atoms": 0.5, "formation_energy_eV_per_atom": -0.779, "structure_is_from": "the Materials Project"}, {"formula": "BaAuIn3", "space_group": "I4mm", "share_of_atoms": 0.312, "formation_energy_eV_per_atom": -0.616, "structure_is_by_analogy": true}, {"formula": "BaAu2", "space_group": "P6/mmm", "share_of_atoms": 0.094, "formation_energy_eV_per_atom": -0.816, "structure_is_from": "the Materials Project"}, {"formula": "BaIn2", "space_group": "Imma", "share_of_atoms": 0.094, "formation_energy_eV_per_atom": -0.655, "structure_is_from": "the Materials Project"}], "energy_above_that_mixture_meV_per_atom": 18}, "structure": {"cell": {"a": 8.029, "b": 4.546, "c": 12.268}, "sites": [["Ba", "2a", 0, 0, 0], ["Ba", "2b", 0.5, 0, 0.0988], ["Pt", "2a", 0, 0, 0.2731], ["Au", "2b", 0.5, 0, 0.8208], ["In", "4c", 0.1881, 0, 0.7142], ["In", "4c", 0.3015, 0, 0.385]], "relaxed_in": "r²SCAN", "before_relaxation": {"source": "a calculated one from the Open Quantum Materials Database", "space_group": "Amm2", "cell": {"a": 8.071, "b": 4.636, "c": 11.908}, "sites": [["Ba", "2a", 0, 0, 0], ["Ba", "2b", 0.5, 0, 0.1105], ["Pt", "2a", 0, 0, 0.2767], ["Au", "2b", 0.5, 0, 0.8298], ["In", "4c", 0.1895, 0, 0.7133], ["In", "4c", 0.3, 0, 0.3972]]}}, "notes_on_the_results": {"notes": ["No moments survive from a start with parallel spins."]}, "run_times": {"relaxation_and_ground_state": ["The learned potential PET-MAD, first guess at the structure, which DFT may not use (8 atoms): 13 s on 4 vCPUs (AMD EPYC).", "r²SCAN single point, 4 runs (8 atoms): from 13 s (144 k-points, light settings) to 31 s (384 k-points) on 4 vCPUs (AMD EPYC), summing to 84 s.", "r²SCAN relaxation, 2 runs (8 atoms): 16 s (162 k-points, 5 steps) and 19 s (384 k-points, 4 steps) on 16 vCPUs (AMD EPYC).", "r²SCAN single point with band energies (8 atoms, 240 k-points, bands at 172 k-points): 17 s on 16 vCPUs (AMD EPYC).", "r²SCAN single point with density of states (8 atoms, 96 k-points, 768-point k-mesh for the density of states): 16 s on 16 vCPUs (AMD EPYC).", "r²SCAN+SOC single point with density of states (8 atoms, 96 k-points, 768-point k-mesh for the density of states): 43 s on 16 vCPUs (AMD EPYC).", "Together these used 36 vCPU-minutes."]}}